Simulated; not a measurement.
{"material": "amorphous Ho₀.₈Mg₀.₂O₁.₄ on InGaP₂", "family": "amorphous insulators on silicon, germanium and other cubic channels", "design": {"channel": "InGaP2", "host": "Ho", "guest": "Mg", "share": 0.2, "nitrogen": 0}, "what": "one cell of amorphous Ho₀.₈Mg₀.₂O₁.₄", "formula": "Ho32Mg8O56", "method": "Quenched from the melt with the learned potential PET-MAD, which also gave the vibrations, and relaxed with its cell in r²SCAN (our DFT code). The gap with vibrations is from one snapshot, so its difference from the gap at rest is noisy. A gap is at Γ. It passes over one filled level for every 20 anions, and up to as many empty ones that are spread over fewer than ten atoms. The optical permittivity is from r²SCAN in VASP.", "check_against_measurements": {"summary": "This method failed its check, against internal photoemission from one group on 12 channels and photoemission from seven groups on silicon. Between channels, a change in the insulator's conduction edge over the channel's valence edge was 0.68 eV off (root mean square), where 0.5 was allowed and predicting no change gives 0.70. A change of insulator was 0.69 eV off for electrons, against 0.64, and 0.87 for holes, against 0.92. Without silica, both were about twice as far off as predicting no change. Against internal photoemission, the conduction edges of insulators other than silica lay 0.5 eV too low on silicon, on average, and 0.5 eV too high on germanium. Barriers for holes were 0.7 eV too high on average, and Al₂O₃'s and HfO₂'s on silicon 0.9 to 2.3 eV too high. Nine of the alloy channels weren't compared, SiGe among them. The channel's gap, which the barrier for electrons subtracts, is unchecked, as are the density, the permittivity and the bonds.", "properties": {}}, "known_limit": "Where our DFT code holds a lanthanide's 4f shell in the core, it uses pslibrary's PAW files with an added f projector. That projector was set by agreement with VASP, so a repeat in VASP isn't wholly independent.", "caveats": ["The learned potential treated Ho as Y. DFT has Ho with its 4f shell in the core, so the edges leave out any 4f levels.", "By our own rule, a cell is partly crystallised if its cations' strongest Bragg peak is over half a perfect crystal's. Glassy ones have 0.15 to 0.4 of it, and some lie between.", "The hybrid's gaps of these glasses can miss those of real films by about 2 eV either way. Silica's is 9.9 eV against a measured 8.9 (Afanas'ev and Stesmans, 2000)."], "quench_ps": 14.1, "partly_crystallised": false, "density_g_cm3": 7.825, "optical_permittivity_zz": 3.704, "gap_ev": {"r2scan": 3.823, "hse06": 4.793, "dielectric_dependent_pbe0": 5.702, "dielectric_dependent_pbe0_with_vibrations": 5.533}, "cations": {"Ho": {"anions_around": 6.219, "median_bond_angstrom": 2.264}, "Mg": {"anions_around": 4.25, "median_bond_angstrom": 2.001}}, "largest_force_left_ev_angstrom": 0.036, "structure_from_learned_potential": {"lattice_angstrom": [[11.17, 0.0, 0.0], [0.0, 11.17, 0.0], [0.0, 0.0, 11.17]], "sites_fractional": [["O", 0.9235, 0.1461, 0.4148], ["Ho", 0.0196, 0.7712, 0.36], ["O", 0.5982, 0.8244, 0.3479], ["Mg", 0.7288, 0.9026, 0.8338], ["Ho", 0.9147, 0.6394, 0.9503], ["O", 0.9834, 0.5109, 0.8048], ["O", 0.493, 0.1051, 0.0774], ["Ho", 0.4866, 0.699, 0.4408], ["O", 0.265, 0.4514, 0.7896], ["O", 0.3583, 0.5945, 0.3098], ["O", 0.6531, 0.8574, 0.0765], ["O", 0.5403, 0.4139, 0.0812], ["O", 0.541, 0.2558, 0.3121], ["Mg", 0.9722, 0.4924, 0.2386], ["Ho", 0.2594, 0.9582, 0.2419], ["Ho", 0.125, 0.4379, 0.9244], ["O", 0.0228, 0.938, 0.9052], ["Mg", 0.898, 0.2318, 0.0655], ["Ho", 0.4782, 0.9445, 0.7143], ["Mg", 0.0671, 0.0939, 0.5043], ["O", 0.143, 0.9432, 0.4061], ["O", 0.5789, 0.8024, 0.8173], ["Ho", 0.7497, 0.7531, 0.2135], ["Ho", 0.6783, 0.6467, 0.7502], ["Ho", 0.4727, 0.1505, 0.4828], ["O", 0.6228, 0.0466, 0.8299], ["O", 0.9958, 0.1148, 0.1472], ["O", 0.3497, 0.9311, 0.8879], ["O", 0.5897, 0.0131, 0.5699], ["O", 0.1323, 0.259, 0.551], ["O", 0.964, 0.5255, 0.4967], ["O", 0.9223, 0.8762, 0.2177], ["Ho", 0.2683, 0.263, 0.69], ["Ho", 0.1486, 0.285, 0.1763], ["O", 0.7506, 0.4926, 0.6424], ["Ho", 0.5624, 0.9715, 0.2196], ["O", 0.0729, 0.0092, 0.6605], ["O", 0.1083, 0.6117, 0.2805], ["Ho", 0.7287, 0.2309, 0.3313], ["Ho", 0.2092, 0.8883, 0.5905], ["O", 0.2312, 0.5726, 0.5665], ["O", 0.0236, 0.7844, 0.5617], ["O", 0.7541, 0.5247, 0.9222], ["O", 0.9948, 0.3818, 0.0768], ["Ho", 0.7292, 0.4627, 0.117], ["Mg", 0.9588, 0.8692, 0.7099], ["O", 0.4245, 0.2582, 0.8772], ["O", 0.8185, 0.411, 0.3251], ["Ho", 0.6207, 0.202, 0.9557], ["Ho", 0.4208, 0.4497, 0.9342], ["Ho", 0.1823, 0.8157, 0.921], ["O", 0.6529, 0.2954, 0.7785], ["O", 0.1591, 0.2193, 0.8707], ["Ho", 0.0539, 0.6078, 0.6414], ["O", 0.8319, 0.7386, 0.3944], ["Ho", 0.7252, 0.8865, 0.4916], ["Ho", 0.4813, 0.8116, 0.9902], ["O", 0.1748, 0.7515, 0.7408], ["Ho", 0.7244, 0.1374, 0.6733], ["O", 0.4109, 0.049, 0.327], ["Ho", 0.5678, 0.3974, 0.6256], ["Ho", 0.7596, 0.563, 0.452], ["O", 0.1081, 0.6371, 0.9846], ["O", 0.3136, 0.3354, 0.2856], ["Ho", 0.2482, 0.6446, 0.1401], ["Ho", 0.0027, 0.1203, 0.8068], ["Mg", 0.9016, 0.0393, 0.2785], ["Ho", 0.3377, 0.6298, 0.7218], ["Ho", 0.2178, 0.4726, 0.3999], ["Ho", 0.959, 0.3281, 0.4893], ["O", 0.1551, 0.8452, 0.1189], ["O", 0.6585, 0.2453, 0.5225], ["O", 0.7273, 0.0301, 0.3148], ["O", 0.0687, 0.3697, 0.3248], ["Ho", 0.3262, 0.1165, 0.9565], ["O", 0.3371, 0.0627, 0.6331], ["O", 0.8433, 0.7603, 0.8136], ["Ho", 0.4892, 0.447, 0.2779], ["O", 0.3572, 0.6643, 0.9504], ["O", 0.2574, 0.1259, 0.1381], ["O", 0.3897, 0.7907, 0.5983], ["O", 0.7383, 0.2598, 0.1241], ["Ho", 0.8279, 0.3828, 0.7936], ["O", 0.404, 0.3119, 0.568], ["O", 0.5086, 0.5377, 0.7627], ["O", 0.6536, 0.7209, 0.5671], ["O", 0.8689, 0.6104, 0.14], ["Mg", 0.4084, 0.1953, 0.2158], ["O", 0.8143, 0.9613, 0.6778], ["O", 0.2597, 0.4426, 0.0655], ["Mg", 0.0117, 0.949, 0.084], ["O", 0.397, 0.8385, 0.1675], ["O", 0.848, 0.2019, 0.9027], ["O", 0.6438, 0.5851, 0.2474], ["O", 0.9026, 0.2434, 0.67], ["O", 0.5554, 0.514, 0.4623]]}, "structure_after_r2scan": {"lattice_angstrom": [[11.478, -0.145, -0.156], [-0.145, 10.934, -0.026], [-0.156, -0.026, 10.771]], "sites_fractional": [["O", 0.9304, 0.1571, 0.3986], ["Ho", 0.0117, 0.78, 0.364], ["O", 0.6041, 0.8219, 0.3445], ["Mg", 0.7004, 0.8944, 0.9046], ["Ho", 0.9162, 0.6397, 0.9574], ["O", 0.98, 0.5235, 0.7966], ["O", 0.4796, 0.0879, 0.0725], ["Ho", 0.4853, 0.6991, 0.4311], ["O", 0.2607, 0.4479, 0.7831], ["O", 0.3622, 0.5743, 0.3122], ["O", 0.6449, 0.8651, 0.0765], ["O", 0.5429, 0.4026, 0.0721], ["O", 0.547, 0.2432, 0.3052], ["Mg", 0.9861, 0.505, 0.2336], ["Ho", 0.2611, 0.9492, 0.2502], ["Ho", 0.1207, 0.4393, 0.914], ["O", 0.0289, 0.9272, 0.884], ["Mg", 0.894, 0.2346, 0.053], ["Ho", 0.4871, 0.9344, 0.7139], ["Mg", 0.0721, 0.1045, 0.4888], ["O", 0.1411, 0.9462, 0.408], ["O", 0.5639, 0.7926, 0.8355], ["Ho", 0.7489, 0.7574, 0.213], ["Ho", 0.6699, 0.647, 0.7635], ["Ho", 0.478, 0.1486, 0.4895], ["O", 0.6261, 0.0425, 0.84], ["O", 0.9966, 0.1195, 0.1311], ["O", 0.3459, 0.9232, 0.8836], ["O", 0.5977, 0.0115, 0.5752], ["O", 0.1433, 0.2788, 0.5346], ["O", 0.9494, 0.5411, 0.493], ["O", 0.9207, 0.8778, 0.2042], ["Ho", 0.2634, 0.2413, 0.6901], ["Ho", 0.1491, 0.2832, 0.1648], ["O", 0.7377, 0.4969, 0.646], ["Ho", 0.5652, 0.976, 0.2294], ["O", 0.1233, 0.0599, 0.6559], ["O", 0.1026, 0.641, 0.2751], ["Ho", 0.73, 0.2288, 0.3401], ["Ho", 0.2124, 0.8993, 0.5995], ["O", 0.2306, 0.5717, 0.5564], ["O", 0.0222, 0.7972, 0.58], ["O", 0.7605, 0.5227, 0.9245], ["O", 0.9921, 0.3879, 0.0671], ["Ho", 0.7317, 0.4588, 0.1201], ["Mg", 0.935, 0.8581, 0.7308], ["O", 0.4137, 0.2524, 0.8747], ["O", 0.8184, 0.4083, 0.327], ["Ho", 0.6013, 0.2094, 0.9611], ["Ho", 0.4075, 0.4477, 0.9334], ["Ho", 0.1839, 0.8031, 0.9196], ["O", 0.6508, 0.2979, 0.7857], ["O", 0.1538, 0.2202, 0.8754], ["Ho", 0.0648, 0.611, 0.6335], ["O", 0.828, 0.7481, 0.398], ["Ho", 0.7302, 0.8912, 0.4971], ["Ho", 0.4616, 0.8127, 0.0023], ["O", 0.1916, 0.746, 0.7331], ["Ho", 0.7274, 0.1361, 0.6886], ["O", 0.4148, 0.0399, 0.3341], ["Ho", 0.5634, 0.3968, 0.6302], ["Ho", 0.7557, 0.5666, 0.4538], ["O", 0.1059, 0.6328, 0.9869], ["O", 0.3224, 0.318, 0.2779], ["Ho", 0.2478, 0.6374, 0.1548], ["Ho", 0.9999, 0.1208, 0.7908], ["Mg", 0.898, 0.0452, 0.2612], ["Ho", 0.3403, 0.6281, 0.712], ["Ho", 0.2509, 0.4203, 0.4294], ["Ho", 0.9666, 0.342, 0.4755], ["O", 0.1583, 0.8568, 0.1104], ["O", 0.654, 0.2451, 0.5299], ["O", 0.733, 0.0271, 0.3162], ["O", 0.087, 0.384, 0.3183], ["Ho", 0.3145, 0.1064, 0.9532], ["O", 0.3585, 0.0646, 0.6379], ["O", 0.8192, 0.7736, 0.8441], ["Ho", 0.4929, 0.4392, 0.2733], ["O", 0.349, 0.6597, 0.9545], ["O", 0.2526, 0.1159, 0.1391], ["O", 0.3914, 0.7924, 0.588], ["O", 0.7386, 0.2517, 0.1204], ["Ho", 0.8286, 0.3876, 0.7865], ["O", 0.3922, 0.3166, 0.5586], ["O", 0.5035, 0.5335, 0.7681], ["O", 0.6528, 0.728, 0.577], ["O", 0.8662, 0.6123, 0.1469], ["Mg", 0.406, 0.1821, 0.2139], ["O", 0.8451, 0.9859, 0.6592], ["O", 0.253, 0.4377, 0.0639], ["Mg", 0.0194, 0.9515, 0.0721], ["O", 0.3881, 0.8152, 0.1899], ["O", 0.85, 0.1984, 0.8833], ["O", 0.6457, 0.5824, 0.2455], ["O", 0.9112, 0.2591, 0.657], ["O", 0.5552, 0.513, 0.4611]]}, "run_times": ["r²SCAN and HSE06 on the channel's crystal in our DFT code (8 atoms): 85 s on 16 vCPUs (Intel Xeon).", "melt, quench and vibrations of the glass with PET-MAD, 6 runs (96 atoms): 2,097 to 2,269 s each on 4 vCPUs (AMD EPYC).", "r²SCAN relaxation of the glass in our DFT code, 6 runs (96 atoms): 159 to 486 s each on 16 vCPUs (AMD EPYC, Intel Xeon).", "levels of the glass in our DFT code, once with HSE06 and twice with dielectric-dependent PBE0, 6 runs (96 atoms): 196 to 434 s each on 16 vCPUs (AMD EPYC, Intel Xeon).", "melt and quench of the insulator on the channel with PET-MAD, 10 runs (232 atoms): 921 to 1,256 s each on 16 vCPUs (AMD EPYC).", "r²SCAN relaxation of the stack in our DFT code, 10 runs (232 atoms): 219 to 548 s each on 16 vCPUs (AMD EPYC, Intel Xeon)."]}